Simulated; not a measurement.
{"material": "amorphous Ge₂₁S₆₁Te₁₈", "nominal_atomic_percent": {"Ge": 21.0, "S": 61.0, "Te": 18.0}, "how_its_cells_were_made": "A learned potential (a NEP) cooled 6 melts of about 100 atoms (starting temperature 1200 K) at 0.7 K/ps, under 0.3 GPa, and another, PET-MAD, annealed them. VASP, in r²SCAN+rVV10 without spin, then relaxed each glass's atoms and volume at 0 K. The melts were cooled under a load, which was chosen to bring six trial glasses near their measured densities. So fast a quench leaves more disorder than a real glass has, and the composition may really crystallise or unmix.", "cells": 6, "density": {"method": "The volume that VASP's r²SCAN+rVV10 gave after the learned potential's quench.", "known_error": "It was about 4% under the measured density in 32 chalcogenide glasses and films.", "g_per_cm3": 3.27}, "thermal_conductivity": {"method": "Calculated by the harmonic theory of Allen and Feldman, in r²SCAN+rVV10 without spin, by our plane-wave PAW DFT code. That relaxed each cell's atoms again at its volume, to 0.003 eV/Å, and found its force constants by perturbation theory, at 300 eV and Γ. They were interpolated to 4×4×4 wavevectors, with the long-ranged forces of the Born charges. Those forces are left out in cell 1, where the filled and empty levels at that k-point, which may be a defect's, lie within 0.5 eV, and the levels there are smeared by 0.05 eV. A mode's diffusivity sums its couplings to the others by the heat flux, and we gave that sum's delta function a Gaussian's standard deviation of 0.52 to 0.53 meV, which is four spacings of the lower half of the modes. The modes have Bose–Einstein statistics, and the structure is frozen at every temperature. Anharmonicity, the long free paths of sound waves, any electrons' heat and a film's interfaces are left out.", "known_error": "It usually reads low, and it failed its check on changes. For about 35 chalcogenide glasses and films at room temperature, it gave a median of about 0.75 of the measured value, and 0.6 to 1.15 for eight in ten. Most bulk selenides read about 0.7, as did Ge₂Sb₂Te₅, the best-measured film, while one laboratory's films and two Te-rich glasses mostly read high. It followed the changes among bulk Ge–Ga–Se glasses, but among like tellurides it did worse than assuming none. Other temperatures are unchecked, and many such glasses soften or crystallise below 600 K.", "numerical_tests": "In tests on about ten chalcogenide cells, another k-point moved the value at 300 K by up to 4%, and the recommended 500 eV by about 1% at most. Leaving out the Born charges' forces lowered it by 2 to 6%. VASP's force constants, with our own sum, gave 7% more in one cell. Twice the atoms moved GeSe₂'s by −1 ± 3%.", "cautions": ["Some of these results are doubtful; see the notes after them."], "at_300_k_w_per_m_k": 0.154, "its_standard_error_over_the_cells": 0.005, "by_cell_at_300_k_w_per_m_k": {"1": 0.174, "2": 0.147, "3": 0.159, "4": 0.153, "5": 0.146, "6": 0.145}, "thermal_diffusivity_at_300_k_mm2_per_s": 0.121, "by_temperature_w_per_m_k": {"100 K": 0.129, "150 K": 0.142, "200 K": 0.148, "250 K": 0.152, "300 K": 0.154, "400 K": 0.156, "500 K": 0.158, "600 K": 0.158}, "notes_on_the_results": {"cautions": ["In cell 3, some interpolated modes away from Γ are imaginary, and are left out."]}}, "minimum_thermal_conductivity": {"method": "Cahill and Pohl's formula, for comparison, with the speeds of sound from Voigt's averages of VASP's r²SCAN+rVV10 elastic constants. For those a learned potential proposed how the ions follow a strain.", "known_error": "It reads high. For about 35 chalcogenides, the value at 300 K was a median 1.3 times the measured one, and 1.1 to 2.1 for eight in ten. Such cells' Young's moduli average about 14% under the measured ones, so the speeds are probably a little low.", "longitudinal_and_transverse_speeds_km_per_s": [2.43, 1.32], "at_300_k_w_per_m_k": 0.29, "at_high_temperature_w_per_m_k": 0.3}, "thermodynamics": {"method": "Our harmonic sums over the same r²SCAN+rVV10 modes of our DFT code, at constant volume.", "known_error": "They weren't checked against measurements. They leave out anharmonicity, expansion, the glass transition and the configurational entropy.", "heat_capacity_j_per_g_k": {"100 K": 0.242, "150 K": 0.307, "200 K": 0.347, "250 K": 0.372, "300 K": 0.388, "400 K": 0.406, "500 K": 0.415, "600 K": 0.42}, "vibrational_entropy_at_300_k_j_per_k_and_mole_of_atoms": 34.6, "zero_point_energy_mev_per_atom": 38.0}, "vibrations": {"method": "Our sums over the same harmonic r²SCAN+rVV10 modes and Allen–Feldman diffusivities of our DFT code, with the cells pooled. A participation ratio is 1 where all atoms share a mode's energy equally.", "known_error": "They weren't checked against measurements. In four cells of various glasses, VASP's wavenumbers agreed within about 5 cm⁻¹ (root mean square). So small a cell describes the lowest band poorly, and overstates a localised mode's participation ratio.", "columns": ["per cent of the modes", "their mean diffusivity in mm²/s", "per cent of the conductivity at 300 K", "their mean participation ratio at Γ", "per cent of the infrared intensity at Γ, by the Born charges of cells 2, 3, 4, 5 and 6"], "by_wavenumber_per_cm": {"0 to 50": [12.8, 0.324, 37.9, 0.29, 0.7], "50 to 100": [17.4, 0.19, 30.1, 0.38, 1.9], "100 to 150": [16.9, 0.109, 16.4, 0.34, 5.3], "150 to 200": [12.4, 0.056, 6.0, 0.22, 6.6], "200 to 250": [3.5, 0.021, 0.6, 0.1, 3.2], "250 to 300": [2.6, 0.013, 0.3, 0.03, 5.5], "300 to 350": [10.7, 0.024, 1.9, 0.1, 20.8], "350 to 400": [13.8, 0.051, 5.0, 0.18, 41.3], "400 to 450": [7.9, 0.034, 1.8, 0.13, 14.1], "450 to 500": [1.7, 0.001, 0.0, 0.03, 0.5], "500 to 550": [0.2, 0.0, 0.0, 0.02, 0.1], "550 to 600": [0.1, 0.0, 0.0, 0.02, 0.0]}}, "dielectric_response": {"method": "Perturbation theory in r²SCAN+rVV10 by our DFT code, on one shifted k-point, with the ions' part from the harmonic modes at Γ. One soft mode can dominate that part in a cell, so these are medians over cells 2, 3, 4, 5 and 6.", "known_error": "These weren't checked against measurements, and defect levels in a quenched cell's gap can inflate them. In 99 chalcogenide cells the electronic constant was a median 6% above that of a method in VASP, and the static one 9%. In cell 2, the program warned that the k-points may be too few for this response.", "electronic_dielectric_constant": 5.77, "static_dielectric_constant": 7.81, "mean_born_charges_e": {"Ge": 2.64, "S": -1.13, "Te": 0.71}}, "run_times": ["r²SCAN+rVV10 relaxation, perturbation theory and Allen–Feldman sums in our DFT code (100 atoms): 616 s on 16 vCPUs (AMD EPYC).", "r²SCAN+rVV10 relaxation, perturbation theory with a field and Allen–Feldman sums in our DFT code, 5 runs (100 atoms): 659 to 787 s each on 16 vCPUs (AMD EPYC)."]}